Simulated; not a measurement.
{"formula": "MnFe6Co2", "space_group": "C2/m", "property": "magnetic ground state among collinear orders", "method": {"name": "r²SCAN", "program": "dft", "known_error": "On metals of V to Ni other than oxides and halides in our tests, it told rightly whether a magnet has a net moment or is an antiferromagnet in 82 of 96, made strong magnets' net moments 14% too large on average, and gave moments to 13 of 22 that have no magnetic order. Its competing phases and elements may have used one too. Put on one zero, their energies agreed within 0.13 meV per atom in nine of ten, but about one magnetic run in fifty ended in another state."}, "notes": ["The moments are spins alone, and a site's is that within a sphere whose radius is about 0.4 of its atom's shortest bond.", "A label such as Fe1 counts that element's sites, in the structure's order.", "Moments that are too large can reverse the polarisation's sign, as they do in iron.", "r²SCAN puts the magnetic metals Cr, Fe and Co too low in energy beside many of their compounds, so one that has been made can seem unstable, most of all where that element is among its competing phases.", "In our tests r²SCAN made most magnetic metals' net moments too large, a few by over half. A weak moment can be several times too large, and even a large one may not be real."], "caution": "Some of these results are doubtful; see the notes after them.", "values": {"magnetic_order": "ferromagnetic", "kind_of_order_is_decided_in_this_method": true, "net_moment_μB_per_formula_unit": 22.98, "magnetisation_T": 2.53, "site_moments_μB": {"Mn": 3.31, "Fe1": 2.76, "Fe2": 2.92, "Fe3": 2.79, "Co": 1.96}, "spin_polarisation_at_fermi_level_percent": -58, "list_of_orders": [{"order": "parallel spins", "energy_meV_per_magnetic_atom": 0}, {"order": "Fe and Co opposed to Mn (spins opposed in none of the Co–Fe1 pairs at 2.41 Å, none of the Fe3–Fe3 pairs at 2.42 Å, none of the Co–Fe3 pairs at 2.43 Å, none of the Fe1–Fe1 pairs at 2.44 Å and all of the Co–Mn pairs at 2.50 Å)", "energy_meV_per_magnetic_atom": 59}, {"order": "spins opposed in none of the Co–Fe1 pairs at 2.41 Å, all of the Fe3–Fe3 pairs at 2.42 Å, none of the Co–Fe3 pairs at 2.43 Å, none of the Fe1–Fe1 pairs at 2.44 Å and half of the Co–Mn pairs at 2.50 Å", "energy_meV_per_magnetic_atom": 102}, {"order": "spins opposed in all of the Co–Fe1 pairs at 2.41 Å, all of the Fe3–Fe3 pairs at 2.42 Å, none of the Co–Fe3 pairs at 2.43 Å, all of the Fe1–Fe1 pairs at 2.44 Å and none of the Co–Mn pairs at 2.50 Å", "energy_meV_per_magnetic_atom": 235}, {"order": "Fe opposed to Mn (spins opposed in all of the Co–Fe1 pairs at 2.41 Å, none of the Fe3–Fe3 pairs at 2.42 Å, all of the Co–Fe3 pairs at 2.43 Å, none of the Fe1–Fe1 pairs at 2.44 Å and none of the Co–Mn pairs at 2.50 Å) (1.2 μB on Co)", "energy_meV_per_magnetic_atom": 299}]}, "structure": {"cell": {"a": 11.944, "b": 4.02, "c": 4.775, "beta": 112.62}, "sites": [["Mn", "2a", 0, 0, 0], ["Fe", "4i", 0.2221, 0, 0.1027], ["Fe", "4i", 0.3343, 0, 0.668], ["Fe", "4i", 0.4406, 0, 0.2293], ["Co", "4i", 0.1125, 0, 0.5617]], "relaxed_in": "r²SCAN", "starting_structure": "a calculated one from the Alexandria database"}, "ground_state": {"method": "r²SCAN", "program": "dft", "energy_above_hull_meV_per_atom": 82}, "notes_on_the_results": {"notes": ["By their coarse meshes of k-points, the list's energies can be several meV off.", "The polarisation is averaged over about 0.1 eV, and is negative since it favours the minority spin.", "This is the lowest state found from 44 collinear starts. The list's distances and energies, per Mn or Fe or Co atom, are from rougher runs with fewer k-points, on the structure relaxed from parallel spins. With the two compared states relaxed and with the full k-points, the best other state lies 55 meV per Mn or Fe or Co atom higher. The list leaves out further states, from +170 up."]}}